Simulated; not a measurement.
{"formula": "C16H20N2O2", "space_group": "P1", "property": "relaxed structure and formation energy", "method": {"name": "r²SCAN+rVV10", "program": "dft", "known_error": "On molecular and organic crystals with hydrogen in our tests, none with a Hubbard U, it put 14 formation energies 0.1 eV per atom below their measured enthalpies, and made volumes 5% too small, on average. Its competing phases and elements may have used any of our builds. Put on one zero, their energies agreed within 0.13 meV per atom in nine of ten, but about one magnetic run in fifty ended in another state."}, "notes": ["The hull is built from a list of measured and predicted phases of these elements, in the same method. Most of those were relaxed by a learned potential and then loosely by DFT, which in a few left the potential's cell as it was.", "The formation energy leaves out zero-point energy, which matters with so much hydrogen.", "The cohesive energy is relative to free atoms, and not to free molecules.", "An organic compound can lie far above the hull and still keep, since its bonds change only over high barriers.", "The groups are judged by their atoms' distances, and leave out bonds to metals.", "A label such as C1 counts that element's sites, in the structure's order.", "The formation energy is relative to graphite, H₂ molecules, O₂ molecules and N₂ molecules.", "Our list of phases has no other structure of this formula, so none was compared.", "In a crystal of molecules, the gap in r²SCAN+rVV10 was typically 35 to 45% narrower than by G₀W₀ in our tests."], "values": {"formation_energy_eV_per_atom": -0.183, "energy_above_hull_meV_per_atom": 133, "cohesive_energy_eV_per_atom": 4.82, "band_gap_eV": 4.42, "gap_is_direct": false, "least_direct_gap_eV": 4.44, "density_g_per_cm3": 1.37, "volume_Å3_per_atom": 8.27, "magnetic_order": "none", "covalent_groups_of_non_metals_per_formula_unit": {"C16H20N2O2": 1}, "dimensions_of_bonding": 0, "is_polar": true, "nearest_neighbours_Å": {"C–H": 1.08, "C–O": 1.23, "C–N": 1.34, "C–C": 1.39}, "neighbours": {"C1 and C3": "2 H at 1.09 to 1.10 Å (108° apart), 1 N at 1.46 Å and 1 C at 1.52 Å (N–C–C 109°)", "C2, C4, C5, C7, C8, C13, C14 and C24": "2 H at 1.09 to 1.10 Å (107 to 108° apart) and 2 C at 1.50 to 1.55 Å (C–C–C 110 to 113°)", "C6 and C28": "3 H at 1.09 Å and 1 N at 1.46 Å", "C9, C11, C21 and C32": "1 O at 1.23 Å, 1 N at 1.34 to 1.35 Å (O–C–N 123°) and 1 C at 1.51 to 1.52 Å", "C10, C12, C16 and C31": "1 H at 1.10 Å, 1 N at 1.46 Å and 2 C at 1.51 to 1.55 Å", "C15, C18, C19, C20, C22, C23, C25, C27, C29 and C30": "1 H at 1.08 to 1.09 Å and 2 C at 1.39 to 1.40 Å (C–C–C 119 to 121°)", "C17 and C26": "3 C at 1.40 to 1.50 Å", "H1, H2, H3, H4, H5, H6, H7, H8, H9, H10, H11, H12, H13, H14, H15, H16, H17, H18, H19, H20, H21, H22, H23, H24, H25, H26, H27, H28, H29, H30, H31, H32, H33, H34, H35, H36, H37, H38, H39 and H40": "1 C at 1.08 to 1.10 Å", "O1, O2, O3 and O4": "1 C at 1.23 Å", "N1, N2, N3 and N4": "3 C at 1.34 to 1.46 Å"}, "lowest_mixture_of_other_formulas": [{"formula": "NH3·H2O", "space_group": "Pbca", "share_of_atoms": 0.35, "formation_energy_eV_per_atom": -0.675}, {"formula": "C", "share_of_atoms": 0.338}, {"formula": "CH4", "space_group": "I-43m", "share_of_atoms": 0.312, "formation_energy_eV_per_atom": -0.258, "structure_is_from": "the Materials Project"}], "energy_above_that_mixture_meV_per_atom": 133}, "structure": {"cell": {"a": 7.316, "b": 7.354, "c": 13.308, "alpha": 89.7, "beta": 100.35, "gamma": 109.8}, "sites": [["C", "1a", 0, 0, 0], ["C", "1a", 0.0046, 0.449, 0.68], ["C", "1a", 0.0219, 0.2309, 0.541], ["C", "1a", 0.0276, 0.6121, 0.6065], ["C", "1a", 0.0311, 0.0288, 0.8901], ["C", "1a", 0.0598, 0.8339, 0.2683], ["C", "1a", 0.1022, 0.3077, 0.6519], ["C", "1a", 0.159, 0.9159, 0.8636], ["C", "1a", 0.1839, 0.427, 0.413], ["C", "1a", 0.2097, 0.5976, 0.3463], ["C", "1a", 0.253, 0.2177, 0.1323], ["C", "1a", 0.3181, 0.9501, 0.0498], ["C", "1a", 0.3548, 0.9718, 0.9396], ["C", "1a", 0.4228, 0.7431, 0.3768], ["C", "1a", 0.4324, 0.9972, 0.5055], ["C", "1a", 0.4562, 0.276, 0.1994], ["C", "1a", 0.4703, 0.8293, 0.4842], ["C", "1a", 0.4742, 0.0763, 0.6053], ["C", "1a", 0.4832, 0.5137, 0.9823], ["C", "1a", 0.5071, 0.51, 0.8813], ["C", "1a", 0.5101, 0.9941, 0.1262], ["C", "1a", 0.5514, 0.742, 0.5655], ["C", "1a", 0.5562, 0.9893, 0.6856], ["C", "1a", 0.5869, 0.4744, 0.1693], ["C", "1a", 0.5949, 0.8218, 0.665], ["C", "1a", 0.6159, 0.4726, 0.0606], ["C", "1a", 0.6635, 0.4631, 0.8566], ["C", "1a", 0.7338, 0.1677, 0.2771], ["C", "1a", 0.7726, 0.4263, 0.0352], ["C", "1a", 0.7959, 0.4209, 0.9338], ["C", "1a", 0.9529, 0.5278, 0.4955], ["C", "1a", 0.9618, 0.6846, 0.4203], ["H", "1a", 0.0662, 0.5098, 0.7586], ["H", "1a", 0.0762, 0.1864, 0.7016], ["H", "1a", 0.1044, 0.1835, 0.8816], ["H", "1a", 0.0938, 0.1364, 0.5162], ["H", "1a", 0.0778, 0.7607, 0.8661], ["H", "1a", 0.1121, 0.7939, 0.2031], ["H", "1a", 0.1537, 0.9802, 0.2988], ["H", "1a", 0.1832, 0.7036, 0.6151], ["H", "1a", 0.1872, 0.9405, 0.7858], ["H", "1a", 0.1939, 0.5365, 0.2689], ["H", "1a", 0.2626, 0.3815, 0.6619], ["H", "1a", 0.2357, 0.796, 0.0574], ["H", "1a", 0.362, 0.5508, 1.0018], ["H", "1a", 0.3709, 0.0697, 0.4444], ["H", "1a", 0.4043, 0.545, 0.8216], ["H", "1a", 0.441, 0.8814, 0.9267], ["H", "1a", 0.4441, 0.1224, 0.932], ["H", "1a", 0.4317, 0.2966, 0.2768], ["H", "1a", 0.4405, 0.857, 0.3226], ["H", "1a", 0.4434, 0.2072, 0.6195], ["H", "1a", 0.5244, 0.668, 0.367], ["H", "1a", 0.5176, 0.5803, 0.1815], ["H", "1a", 0.5828, 0.6123, 0.5494], ["H", "1a", 0.5903, 0.0519, 0.7633], ["H", "1a", 0.6602, 0.7536, 0.727], ["H", "1a", 0.682, 0.4595, 0.7776], ["H", "1a", 0.7291, 0.5162, 0.2219], ["H", "1a", 0.7252, 0.2526, 0.3417], ["H", "1a", 0.747, 0.0312, 0.3031], ["H", "1a", 0.794, 0.4433, 0.4872], ["H", "1a", 0.8655, 0.2456, 0.2458], ["H", "1a", 0.8788, 0.3944, 0.0941], ["H", "1a", 0.847, 0.3684, 0.6765], ["H", "1a", 0.8629, 0.149, 0.5299], ["H", "1a", 0.9184, 0.3839, 0.9157], ["H", "1a", 0.8876, 0.9832, 0.8384], ["H", "1a", 0.9165, 0.0844, 0.0234], ["H", "1a", 0.9205, 0.8472, 0.01], ["H", "1a", 0.9098, 0.8345, 0.2433], ["H", "1a", 0.9443, 0.7043, 0.6211], ["O", "1a", 0.1513, 0.3197, 0.1382], ["O", "1a", 0.2856, 0.3249, 0.4074], ["O", "1a", 0.6152, 0.8963, 0.1206], ["O", "1a", 0.8678, 0.7929, 0.4272], ["N", "1a", 0.0509, 0.3933, 0.4746], ["N", "1a", 0.0626, 0.6909, 0.3442], ["N", "1a", 0.1924, 0.0582, 0.069], ["N", "1a", 0.5529, 0.1322, 0.2013]], "relaxed_in": "r²SCAN+rVV10", "before_relaxation": {"source": "a measured one from the Crystallography Open Database", "space_group": "P1", "cell": {"a": 7.428, "b": 7.439, "c": 13.537, "alpha": 90.18, "beta": 100.26, "gamma": 109.2}, "sites": [["C", "1a", 0, 0, 0], ["C", "1a", 0.0003, 0.4527, 0.6715], ["C", "1a", 0.0193, 0.2351, 0.5349], ["C", "1a", 0.0239, 0.6122, 0.5998], ["C", "1a", 0.027, 0.0223, 0.8915], ["C", "1a", 0.0628, 0.8323, 0.2684], ["C", "1a", 0.0944, 0.3096, 0.6447], ["C", "1a", 0.1549, 0.9137, 0.8655], ["C", "1a", 0.1834, 0.429, 0.4108], ["C", "1a", 0.2113, 0.5981, 0.3461], ["C", "1a", 0.2511, 0.22, 0.1283], ["C", "1a", 0.3146, 0.9521, 0.0481], ["C", "1a", 0.3483, 0.9702, 0.9394], ["C", "1a", 0.4206, 0.7398, 0.3772], ["C", "1a", 0.4311, 0.9936, 0.5048], ["C", "1a", 0.4513, 0.2797, 0.1936], ["C", "1a", 0.4672, 0.8264, 0.4834], ["C", "1a", 0.473, 0.0716, 0.6028], ["C", "1a", 0.4795, 0.5084, 0.9792], ["C", "1a", 0.5036, 0.503, 0.8801], ["C", "1a", 0.5047, 0.9969, 0.1229], ["C", "1a", 0.5461, 0.7408, 0.5624], ["C", "1a", 0.5506, 0.9846, 0.681], ["C", "1a", 0.5781, 0.4736, 0.1632], ["C", "1a", 0.5889, 0.8192, 0.6607], ["C", "1a", 0.609, 0.47, 0.0565], ["C", "1a", 0.6587, 0.4566, 0.8572], ["C", "1a", 0.7267, 0.1712, 0.2706], ["C", "1a", 0.7649, 0.4257, 0.0325], ["C", "1a", 0.7899, 0.4195, 0.9332], ["C", "1a", 0.9523, 0.5297, 0.4901], ["C", "1a", 0.9625, 0.6841, 0.4162], ["H", "1a", 0.0587, 0.5072, 0.7396], ["H", "1a", 0.0655, 0.2038, 0.6877], ["H", "1a", 0.0856, 0.1565, 0.8813], ["H", "1a", 0.0871, 0.1519, 0.5173], ["H", "1a", 0.088, 0.7778, 0.8666], ["H", "1a", 0.1121, 0.8017, 0.2119], ["H", "1a", 0.1424, 0.9571, 0.2976], ["H", "1a", 0.1596, 0.6911, 0.6092], ["H", "1a", 0.179, 0.9395, 0.7979], ["H", "1a", 0.1989, 0.5489, 0.2771], ["H", "1a", 0.2343, 0.3706, 0.656], ["H", "1a", 0.2411, 0.8176, 0.0536], ["H", "1a", 0.3748, 0.5384, 0.9941], ["H", "1a", 0.3784, 0.0534, 0.4528], ["H", "1a", 0.4163, 0.5302, 0.8292], ["H", "1a", 0.4204, 0.8884, 0.9256], ["H", "1a", 0.4247, 0.1008, 0.9307], ["H", "1a", 0.4352, 0.3002, 0.2626], ["H", "1a", 0.4396, 0.8416, 0.3314], ["H", "1a", 0.4485, 0.1833, 0.6159], ["H", "1a", 0.5111, 0.6739, 0.3701], ["H", "1a", 0.5172, 0.5681, 0.172], ["H", "1a", 0.5708, 0.6291, 0.5495], ["H", "1a", 0.577, 0.0363, 0.7468], ["H", "1a", 0.6433, 0.7608, 0.7128], ["H", "1a", 0.6741, 0.4505, 0.7907], ["H", "1a", 0.7035, 0.5132, 0.2081], ["H", "1a", 0.7242, 0.2484, 0.327], ["H", "1a", 0.7363, 0.0518, 0.2929], ["H", "1a", 0.8146, 0.4543, 0.484], ["H", "1a", 0.8366, 0.2365, 0.2409], ["H", "1a", 0.8533, 0.3999, 0.0834], ["H", "1a", 0.8631, 0.3868, 0.6695], ["H", "1a", 0.8819, 0.1618, 0.5249], ["H", "1a", 0.8949, 0.3904, 0.918], ["H", "1a", 0.9013, 0.9752, 0.847], ["H", "1a", 0.9252, 0.0773, 0.0163], ["H", "1a", 0.9294, 0.8678, 0.0089], ["H", "1a", 0.9319, 0.8302, 0.2462], ["H", "1a", 0.9504, 0.6919, 0.6145], ["O", "1a", 0.1504, 0.3213, 0.1338], ["O", "1a", 0.2839, 0.327, 0.4057], ["O", "1a", 0.6078, 0.8989, 0.1178], ["O", "1a", 0.8664, 0.7896, 0.4218], ["N", "1a", 0.0501, 0.3962, 0.4698], ["N", "1a", 0.0658, 0.6919, 0.3434], ["N", "1a", 0.1913, 0.0605, 0.0675], ["N", "1a", 0.5475, 0.1361, 0.1957]]}}, "measured": ["Measured at 150 K: a = 7.428 Å, b = 7.439 Å, c = 13.537 Å, α = 90.18°, β = 100.26° and γ = 109.20° (Budesinsky et al., Acta Crystallographica B, 2010; COD 2104878). The relaxed volume is 4.6% smaller. In the measured cell, the relaxed fractional coordinates put every atom but H within 0.09 Å of its measured place, and every H within 0.24 Å. A measured place of H is often rough, above all where it was found with X-rays, which hardly see H and put it too near the atom that it is bonded to."], "notes_on_the_results": {"notes": ["DFT reaches this structure both by itself and after a learned potential has taken the relaxation's first steps. No distortion of lower symmetry was looked for, except any that an order of spins or orbitals brings, so the crystal may be unstable against one.", "The strongest bonds, judged by their lengths, form separate C₁₆H₂₀O₂N₂ groups, and the shortest contact between those is H–O at 2.20 Å. Between atoms other than H it is C–O at 3.10 Å.", "No moments survive from a start with parallel spins.", "The band gap is indirect, from the zone-boundary point k = (−0.5, 0.5, 0.5) to the zone-boundary point k = (0, 0, 0.5). The least direct gap lies at the zone-boundary point k = (0.5, −0.5, 0). Here k is in the reciprocal axes of the conventional cell."]}, "run_times": {"relaxation_and_ground_state": ["The learned potential PET-MAD, first guess at the structure, which DFT may not use (80 atoms): 82 s on 4 vCPUs (AMD EPYC).", "r²SCAN+rVV10 single point, 2 runs (80 atoms, 18 k-points, spin-polarised): 18 to 46 s each on 16 vCPUs.", "r²SCAN+rVV10 relaxation, 3 runs (80 atoms): from 30 s (12 k-points, 9 steps) to 91 s (18 k-points, 11 steps) on 16 vCPUs (Intel Xeon), summing to 3.1 min.", "r²SCAN+rVV10 single point with band energies, 2 runs (80 atoms, 18 k-points): 44 s (bands at 39 k-points) and 1.7 min (bands at 89 k-points) on 16 vCPUs (Intel Xeon).", "Together these used 1.9 vCPU-hours."]}}